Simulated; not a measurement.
{"formula": "Na2Zn3ScF12", "space_group": "R-3m", "property": "band gap", "method": {"name": "HSE06, without phonons or spin–orbit coupling", "program": "dft", "known_error": "In our tests HSE06 left no gap in two magnets that are measured to have one of about 1 eV or more."}, "notes": ["The calculation keeps the crystal's symmetry, so it could miss a gap that needs orbitals or charges to order, or atoms to pair.", "The remaining notes are on the crystal's structure and ground state.", "Without a U, r²SCAN can turn an insulating oxide or halide with moments into a metal.", "r²SCAN can give a metal moments that are too large, or that the real one lacks, and can choose the wrong order."], "caution": "Some of these results are doubtful; see the notes after them.", "values": {"band_gap_eV": 0.0}, "structure": {"cell": {"a": 7.235, "c": 18.922}, "sites": [["Na", "6c", 0, 0, 0.2868], ["Zn", "9d", 0.5, 0, 0.5], ["Sc", "3a", 0, 0, 0], ["F", "18h", 0.1232, 0.8768, 0.1899], ["F", "18h", 0.1347, 0.8653, 0.9405]], "relaxed_in": "r²SCAN", "starting_structure": "a calculated one from the Alexandria database"}, "ground_state": {"method": "r²SCAN", "program": "dft", "energy_above_hull_meV_per_atom": 62, "band_gap_eV": 0.0, "magnetic_order": "ferromagnetic", "kind_of_order_is_decided_in_this_method": false}, "notes_on_the_results": {"notes": ["Neither spin has a gap at the Fermi level in HSE06.", "HSE06's run for the gap ends with other moments than the ground state's: the net moment per formula unit goes from 0.62 to 0.12 μB.", "The remaining notes are on the crystal's structure and ground state.", "The magnetic order is undecided, since no order with opposed spins was tried.", "The ground state's Fermi level lies about 0.6 eV below a gap of about 5.2 eV, with 1 hole between them for every 18 atoms."]}, "run_times": {"this_property": ["HSE06 single point with band energies (18 atoms, 4×4×4 k-mesh, bands at 2 k-points, spin-polarised): 84 s on 16 vCPUs (Intel Xeon)."]}}